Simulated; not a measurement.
{"formula": "Hf2ZrZnN", "space_group": "Cmcm", "property": "plasma frequency and Fermi velocity", "method": {"name": "r²SCAN", "program": "The DFT code and BoltzTraP2 26.3.1", "known_error": "In our tests on 28 metals, its plasma frequencies missed the measured ones by 13% in the median and were mostly too high, most of all in the magnets Fe and FeSn, at 1.7 and 2.6 times the measured."}, "notes": ["BoltzTraP2 interpolated the bands from 551 irreducible k-points. The sums over the Fermi surface are at 300 K, without spin–orbit coupling. The plasma frequency is Drude's, unscreened. All electrons are taken to have one mean free path λ, which isn't calculated. Correlations that make electrons heavier are left out."], "values": {"plasma_frequency_eV": 3.74, "rms_fermi_velocity_1e5_m_per_s": 3.61, "resistivity_times_mean_free_path_1e-16_ohm_m2": 14.3, "lowest_plasma_frequency_eV": 2.51, "highest_plasma_frequency_eV": 5.31, "resistivity_times_mean_free_path_along_best_axis_1e-16_ohm_m2": 8.24, "resistivity_times_mean_free_path_along_worst_axis_1e-16_ohm_m2": 27.4}, "structure": {"cell": {"a": 3.325, "b": 11.238, "c": 8.856}, "sites": [["Hf", "8f", 0, 0.3716, 0.0463], ["Zr", "4c", 0, 0.049, 0.25], ["Zn", "4c", 0, 0.7488, 0.25], ["N", "4a", 0, 0, 0]], "relaxed_in": "r²SCAN", "starting_structure": "a calculated one, made by putting other elements into a structure from the Materials Project or the Crystallography Open Database and relaxing it with the learned potential PET-OMat"}, "ground_state": {"method": "r²SCAN", "program": "dft", "energy_above_hull_meV_per_atom": 3, "magnetic_order": "none"}, "notes_on_the_results": {"notes": ["The plasma frequency is 5.31 eV along a, 2.72 along c and 2.51 along b, with a root mean square of 3.74. On their own k-mesh, these sums have 0.68 states per eV and atom at the Fermi level.", "The resistivity times λ is 8.24 × 10⁻¹⁶ Ω m² along a, 19.2 along c and 27.4 along b, with a harmonic mean of 14.3."]}, "run_times": {"this_property": ["r²SCAN single point with band energies, 5 runs (10 atoms, 288 k-points): from 9 s (bands at 88 k-points) to 20 s (bands at 320 k-points) on 16 vCPUs (AMD EPYC), summing to 82 s.", "BoltzTraP2, band interpolation and Boltzmann transport, 3 runs (10 atoms, 6 bands): from 4 s (88 irreducible k-points) to 5 s (551 irreducible k-points) on 4 vCPUs (AMD EPYC), summing to 13 s.", "Together these used 23 vCPU-minutes."]}}